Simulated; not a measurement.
{"formula": "LiNpF4", "space_group": "C2/c", "property": "refractive index and optical absorption", "method": {"name": "r²SCAN by independent particles, moved to HSE06's gap, without excitons, local fields, phonons or spin–orbit coupling", "program": "dft", "known_error": "We have no test on magnets, and in our tests on 54 other crystals with direct gaps over 1.2 eV, it missed the refractive index measured below the gap by 3% on average."}, "notes": ["In a magnet one shift for all transitions is crude, and those within an ion's own shell, which colour many such crystals, are missing. Its magnetic order, with its orbitals, has less symmetry than the given structure, and so adds to any difference between polarisations. Domains, or warmth, would average that part out. With Np, spin–orbit coupling could lower the edge by anything from almost nothing to about 1.2 eV, and no value from this spectrum is corrected for that. If p, d or f levels of Np form a band edge, spin–orbit coupling mixes them, which can brighten a weak or forbidden transition, though not one that parity forbids, and can shrink the spread between polarisations. r²SCAN misplaces the f levels of Np, so the transitions from or to them are unreliable.", "Spin–orbit coupling, which is left out, splits a partly filled f shell, and may change the gap and this spectrum markedly.", "The onsets share the error of HSE06's gap. We have no test on such magnets, and in our tests on four magnetic dioxides of actinides HSE06 missed the measured gap by 0.3 eV on average.", "The remaining notes are on the crystal's structure and ground state.", "A partly filled 5f shell has several states in r²SCAN, and a calculation can end in one that is up to 0.1 eV per atom above the lowest, with another gap and another ranking of the magnetic orders.", "The ground state's moments on neptunium are the spins alone, without the orbital moments that spin–orbit coupling brings. The real moments on neptunium, and their order, may be quite different, or they may vanish.", "r²SCAN puts the filled 5f levels of neptunium too high and the empty ones too low, so the real gap may be much wider than r²SCAN's, as it was by 1.5 to 2 eV in our tests of three dioxides.", "With spin–orbit coupling a gap in r²SCAN is usually too narrow, so it needn't be nearer the real one than the gap without.", "r²SCAN can choose the wrong magnetic order, or give one to a crystal that really has none."], "caution": "The crystal's structure or ground state is in some doubt; see the notes after the results.", "structure": {"cell": {"a": 7.424, "b": 11.518, "c": 5.23, "beta": 133.94}, "sites": [["Li", "4e", 0, 0.1211, 0.25], ["Np", "4e", 0, 0.6258, 0.25], ["F", "8f", 0.1533, 0.2064, 0.1341], ["F", "8f", 0.2274, 0.4556, 0.3216]], "relaxed_in": "r²SCAN", "starting_structure": "a calculated one from the Alexandria database"}, "values": {"refractive_index_at_long_wavelengths": 1.56, "electronic_permittivity": 2.45, "refractive_index_at_589_nm": 1.58, "refractive_index_at_589_nm_by_polarisation": {"at 4° from a": 1.56, "nearly perpendicular to the ab plane": 1.58, "nearly perpendicular to the ac plane": 1.6}, "birefringence_at_long_wavelengths": 0.037, "birefringence_at_589_nm": 0.042, "abbe_number": 54, "onset_of_direct_absorption_at_1_per_μm_eV": 4.05, "onset_above_band_gap_eV": 0.02, "onset_of_direct_absorption_at_10_per_μm_eV": 5.73, "direct_absorption_at_589_nm_per_μm": 0, "efficiency_of_an_ideal_solar_cell_0.5_μm_thick_by_direct_absorption_percent": 0.0}, "ground_state": {"method": "r²SCAN", "program": "dft", "energy_above_hull_meV_per_atom": 55, "magnetic_order": "antiferromagnetic"}, "notes_on_the_results": {"notes": ["Every transition is moved up by 2.01 eV, which makes the least direct gap 4.04 eV, as in HSE06. That is also its band gap, to within 0.02 eV.", "The transition across r²SCAN's least direct gap is forbidden or nearly so: its Kane energy 2|p|²/m is under 0.01 eV. No transition at that point up to 3.0 eV higher has a mean Kane energy of 1 eV.", "Some polarisation reaches 1 per μm at 4.04 eV, and at 4.21 eV all of them do, a spread of 0.17 eV. The first polarisation lies at 35° from b and the last at 3° from a, 82° apart.", "Up to 11 eV, the mean ε₂, smoothed by 0.1 eV, has peaks of 0.28 at 4.3 eV, 0.18 at 5.0 eV, 1.1 at 5.9 eV and 0.87 at 8.2 eV.", "The remaining notes are on the crystal's structure and ground state.", "Against the structure on which the magnetic orders were first compared, the lowest one's relaxation strains the crystal by up to 2.5% and shifts atoms by up to 0.09 Å."]}, "run_times": {"this_property": ["HSE06 single point with band energies, 2 runs (24 atoms, 24 k-points, bands at 5 k-points, spin-polarised): 5.7 to 13 min each on 16 vCPUs.", "PBEsol+U single point, 2 runs (24 atoms, 12 k-points, spin-polarised): 12 to 80 s each on 4 vCPUs.", "PBEsol+U search for the lowest filling of the orbitals (24 atoms, 12 k-points, spin-polarised, light settings): 2.9 min on 4 vCPUs (Intel Xeon).", "r²SCAN single point with independent-particle optics, 2 runs (24 atoms, 128 k-points, spin-polarised): 4.2 min (1 k-point for the optics, 82 empty bands) and 39 min (118 empty bands, k·p interpolation between the k-points) on 16 vCPUs (Intel Xeon).", "Together these used 17 vCPU-hours."]}}